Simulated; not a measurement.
{"material": "amorphous Y₀.₇P₀.₃O₁.₈ on monolayer WSe₂", "family": "amorphous insulators on monolayer channels", "design": {"channel": "WSe2", "host": "Y", "guest": "P", "share": 0.3, "nitrogen": 0}, "what": "one periodic stack of amorphous Y₀.₇P₀.₃O₁.₈ and monolayer WSe₂, with two interfaces", "formula": "W12Y31H8O83P13Se24", "method": "A stack is periodic, with one perfect trigonal prismatic sheet of 12 formula units between the two faces of a film of the insulator. The film was melted and quenched alone by the learned potential PET-MAD, with every mass set to 25 u, and four hydrogens on each face, which extra anions balance (two H₂O in an oxide). Restraints kept it within 21 Å, the anions apart, and each hydrogen on an anion near its face. That potential, with D3's dispersion, laid the sheet on the film and set the stack's height. Then r²SCAN+rVV10 relaxed its atoms for up to about eight steps at Γ, and r²SCAN at one other k-point lined up the sheet and the film's middle by the potentials at their atoms. The insulator's edges are medians over 6 cells of the glass alone, which PET-MAD quenched and r²SCAN relaxed. They are from PBE0 with 1/ε∞ of exact exchange, in one snapshot of PET-MAD's zero-point and 300 K vibrations. The sheet is cut from the 2H crystal, as r²SCAN+rVV10 relaxes that. Its edges are the free sheet's in HSE06, each moved as spin–orbit coupling moves r²SCAN's. The code is our DFT code, but for the crystal, the spin–orbit shifts and the glass's ε∞, which are VASP's.", "check_against_measurements": {"summary": "This method failed its check, against 20 barriers for holes by photoemission on MoS₂ and WS₂ of one or more layers. A change of insulator was 1.31 eV off (root mean square), where 0.5 was allowed and predicting no change gives 1.28. The values were 1.0 eV off, and the worst, one each of TiO₂ and ZnO, 2.5 eV. Three changes of channel on silica were 0.95 eV off, against 0.57. Six conduction edges by internal photoemission were from 0.4 eV too low to 1.4 eV too high. These figures are from before hydrogen was tethered to the anions in the melt. The channel's gap, which the barrier for electrons subtracts, is unchecked, as are the density, the permittivity and the bonds.", "properties": {}}, "caveats": ["The barriers rest on the dipoles of the film's faces, which the potential and the assumed amount of hydrogen set, and the standard errors leave that out. The potential feels no long-range field, and nothing keeps a film unpolarised. So a stack's barriers are for the film's middle, between faces whose own can differ by 2 eV. An insulator that is grown on a sheet may meet it quite differently, and its screening of the sheet's gap isn't included.", "A stack has a gap if r²SCAN gives it over 0.3 eV at its one k-point. The others are averaged in, and the mean is unsound if they are the majority.", "By our own rule, a cell is partly crystallised if its cations' strongest Bragg peak is over half a perfect crystal's. Glassy ones have 0.15 to 0.4 of it, and some lie between.", "The hybrid's gaps of these glasses can miss those of real films by about 2 eV either way. Silica's is 9.9 eV against a measured 8.9 (Afanas'ev and Stesmans, 2000).", "The quick quench leaves defects in some films, such as molecules of water, or silicon with under four anions."], "this_stack": {"electron_barrier_ev": 2.538, "hole_barrier_ev": 2.759, "r2scan_gap_at_one_k_point_ev": 2.224}, "mean_of_all_stacks": {"electron_barrier_ev": 3.003, "hole_barrier_ev": 2.295, "percent_with_a_gap": 81.25}, "partly_crystallised": false, "strongest_bragg_peak_of_the_cations": 0.164, "closest_pair_across_without_hydrogen": {"atoms": "Se–O", "angstrom": 3.0}, "hydrogens_on_no_anion": 0, "oxygens_with_two_or_more_hydrogens": 1, "quench_ps": 14.4, "structure_from_learned_potential": {"lattice_angstrom": [[11.424, 0.0, 0.0], [-5.712, 9.894, 0.0], [0.0, 0.0, 25.952]], "sites_fractional": [["W", 0.1515, 0.6385, 0.0506], ["Se", 0.8185, 0.3076, 0.9849], ["Se", 0.8158, 0.3056, 0.1139], ["W", 0.318, 0.9728, 0.049], ["Se", 0.9859, 0.6383, 0.9866], ["Se", 0.9845, 0.6401, 0.1142], ["W", 0.1544, 0.1401, 0.0503], ["Se", 0.8172, 0.8053, 0.986], ["Se", 0.8187, 0.8064, 0.1141], ["W", 0.3172, 0.4722, 0.0505], ["Se", 0.986, 0.1419, 0.9884], ["Se", 0.9838, 0.1398, 0.1127], ["W", 0.4835, 0.8051, 0.0498], ["Se", 0.1521, 0.4737, 0.9857], ["Se", 0.1512, 0.473, 0.115], ["W", 0.4852, 0.3063, 0.0492], ["Se", 0.1504, 0.973, 0.9852], ["Se", 0.1518, 0.9714, 0.113], ["W", 0.6511, 0.6396, 0.0503], ["Se", 0.3176, 0.3063, 0.9859], ["Se", 0.3205, 0.3063, 0.1139], ["W", 0.8152, 0.9706, 0.05], ["Se", 0.4829, 0.6373, 0.9869], ["Se", 0.4843, 0.6396, 0.1144], ["W", 0.6515, 0.1398, 0.0487], ["Se", 0.3168, 0.8043, 0.9856], ["Se", 0.3181, 0.8077, 0.1139], ["W", 0.8182, 0.4727, 0.0499], ["Se", 0.4843, 0.1395, 0.9847], ["Se", 0.4851, 0.1392, 0.1127], ["W", 0.9845, 0.8057, 0.0495], ["Se", 0.6522, 0.4744, 0.9857], ["Se", 0.651, 0.4723, 0.1138], ["W", 0.9844, 0.3101, 0.0501], ["Se", 0.6507, 0.9709, 0.9851], ["Se", 0.6495, 0.9728, 0.1134], ["Y", 0.4631, 0.8391, 0.6319], ["O", 0.571, 0.2504, 0.4772], ["O", 0.8739, 0.7833, 0.4743], ["O", 0.0471, 0.0876, 0.5262], ["O", 0.1099, 0.9599, 0.2657], ["O", 0.3143, 0.6982, 0.4031], ["O", 0.2861, 0.8846, 0.621], ["P", 0.5623, 0.3147, 0.5297], ["P", 0.1586, 0.8696, 0.6496], ["O", 0.206, 0.3646, 0.417], ["Y", 0.4823, 0.7947, 0.4615], ["P", 0.5731, 0.9161, 0.7376], ["Y", 0.0872, 0.9037, 0.3456], ["O", 0.677, 0.9673, 0.502], ["O", 0.3111, 0.1974, 0.2813], ["O", 0.9264, 0.0049, 0.88], ["O", 0.7995, 0.5247, 0.705], ["O", 0.8847, 0.9817, 0.4343], ["O", 0.4656, 0.194, 0.5634], ["Y", 0.1979, 0.7094, 0.5616], ["Y", 0.2288, 0.3007, 0.3316], ["O", 0.9681, 0.7199, 0.78], ["O", 0.5216, 0.2526, 0.3637], ["O", 0.2475, 0.6464, 0.2513], ["Y", 0.722, 0.9255, 0.8465], ["O", 0.8124, 0.8517, 0.7944], ["O", 0.5209, 0.5852, 0.7966], ["O", 0.6887, 0.4643, 0.8198], ["Y", 0.9305, 0.0018, 0.6946], ["Y", 0.2365, 0.1545, 0.5661], ["O", 0.5185, 0.4211, 0.5258], ["O", 0.0305, 0.3273, 0.5622], ["Y", 0.7517, 0.1824, 0.666], ["O", 0.5016, 0.984, 0.7099], ["O", 0.0512, 0.7149, 0.6402], ["O", 0.0669, 0.0883, 0.77], ["O", 0.7139, 0.3867, 0.545], ["O", 0.4674, 0.9229, 0.2761], ["O", 0.7424, 0.6382, 0.6051], ["Y", 0.8971, 0.5019, 0.3113], ["Y", 0.3328, 0.9605, 0.7724], ["O", 0.8687, 0.7972, 0.3746], ["O", 0.551, 0.9148, 0.7957], ["O", 0.3175, 0.97, 0.3472], ["Y", 0.0872, 0.6804, 0.8383], ["O", 0.4566, 0.4316, 0.3589], ["O", 0.1915, 0.1167, 0.3796], ["Y", 0.3639, 0.0865, 0.4232], ["Y", 0.4216, 0.4337, 0.4493], ["O", 0.2737, 0.3413, 0.5959], ["P", 0.7255, 0.7463, 0.6325], ["O", 0.5804, 0.7186, 0.6197], ["O", 0.2691, 0.3393, 0.7746], ["Y", 0.843, 0.5134, 0.6134], ["O", 0.1673, 0.5351, 0.5031], ["P", 0.4774, 0.5928, 0.8547], ["O", 0.6507, 0.3297, 0.6492], ["O", 0.1773, 0.4997, 0.3287], ["O", 0.0699, 0.7004, 0.3283], ["Y", 0.1099, 0.359, 0.6454], ["O", 0.6384, 0.4673, 0.4164], ["O", 0.073, 0.8028, 0.5269], ["O", 0.4525, 0.4603, 0.8788], ["O", 0.1713, 0.2056, 0.6911], ["O", 0.3477, 0.6013, 0.8492], ["O", 0.9765, 0.6404, 0.4517], ["O", 0.4427, 0.9712, 0.4567], ["O", 0.9547, 0.7392, 0.8853], ["O", 0.4152, 0.8276, 0.5445], ["O", 0.184, 0.8929, 0.707], ["P", 0.6679, 0.3819, 0.7046], ["O", 0.3285, 0.0604, 0.2159], ["O", 0.0117, 0.4309, 0.2549], ["O", 0.1192, 0.9686, 0.6264], ["O", 0.1147, 0.8956, 0.4372], ["O", 0.7585, 0.7587, 0.6903], ["O", 0.1643, 0.4898, 0.7119], ["O", 0.6869, 0.4759, 0.3207], ["Y", 0.2891, 0.7674, 0.3273], ["O", 0.3011, 0.2102, 0.4783], ["Y", 0.5559, 0.0485, 0.5297], ["O", 0.9656, 0.4764, 0.802], ["O", 0.2035, 0.9061, 0.8364], ["Y", 0.4615, 0.1142, 0.2892], ["Y", 0.4128, 0.5431, 0.5731], ["Y", 0.015, 0.9129, 0.8279], ["O", 0.3099, 0.153, 0.7593], ["P", 0.8149, 0.8304, 0.4218], ["P", 0.0279, 0.4267, 0.5256], ["Y", 0.4688, 0.3484, 0.8081], ["O", 0.5563, 0.4028, 0.7259], ["O", 0.826, 0.8904, 0.6121], ["Y", 0.7513, 0.645, 0.7681], ["O", 0.2302, 0.7177, 0.7727], ["P", 0.2213, 0.0883, 0.2396], ["O", 0.6223, 0.038, 0.6091], ["Y", 0.3269, 0.5921, 0.7625], ["O", 0.4338, 0.5941, 0.4929], ["O", 0.0278, 0.1795, 0.3076], ["O", 0.5009, 0.7703, 0.7157], ["Y", 0.8396, 0.9487, 0.5292], ["O", 0.2146, 0.4054, 0.2485], ["Y", 0.1261, 0.5059, 0.4137], ["Y", 0.7613, 0.3243, 0.8185], ["O", 0.7777, 0.1179, 0.2301], ["P", 0.5799, 0.4097, 0.362], ["Y", 0.0306, 0.5726, 0.7236], ["P", 0.2061, 0.2005, 0.7477], ["P", 0.1658, 0.5008, 0.2685], ["O", 0.2865, 0.6134, 0.6106], ["P", 0.0182, 0.7808, 0.4727], ["O", 0.9401, 0.3571, 0.4777], ["O", 0.6942, 0.2814, 0.7367], ["Y", 0.101, 0.1532, 0.4453], ["O", 0.7239, 0.9982, 0.7222], ["O", 0.7005, 0.2402, 0.2874], ["O", 0.9269, 0.1601, 0.6587], ["O", 0.509, 0.1693, 0.8264], ["O", 0.7866, 0.153, 0.8527], ["Y", 0.0108, 0.2139, 0.2335], ["Y", 0.7982, 0.43, 0.4519], ["O", 0.1519, 0.144, 0.2053], ["O", 0.592, 0.7214, 0.8792], ["O", 0.9816, 0.519, 0.5522], ["O", 0.6646, 0.7616, 0.4292], ["O", 0.9267, 0.4062, 0.6572], ["O", 0.9011, 0.4252, 0.383], ["H", 0.7098, 0.0249, 0.2356], ["H", 0.4504, 0.8832, 0.2422], ["H", 0.7456, 0.1723, 0.2543], ["H", 0.7265, 0.2237, 0.3208], ["H", 0.8789, 0.1878, 0.8637], ["H", 0.4816, 0.1296, 0.8602], ["H", 0.964, 0.0572, 0.9109], ["H", 0.8612, 0.6747, 0.8919]]}, "structure_after_r2scan": {"lattice_angstrom": [[11.424, 0.0, 0.0], [-5.712, 9.894, 0.0], [0.0, 0.0, 25.952]], "sites_fractional": [["W", 0.1538, 0.6352, 0.049], ["Se", 0.8202, 0.3037, 0.983], ["Se", 0.8169, 0.3019, 0.1125], ["W", 0.3183, 0.9679, 0.0475], ["Se", 0.9879, 0.635, 0.9845], ["Se", 0.9855, 0.6355, 0.1125], ["W", 0.1555, 0.1353, 0.0489], ["Se", 0.8186, 0.8015, 0.9836], ["Se", 0.8191, 0.8015, 0.1127], ["W", 0.3182, 0.4667, 0.0487], ["Se", 0.9873, 0.1377, 0.9865], ["Se", 0.985, 0.1351, 0.1115], ["W", 0.4849, 0.8016, 0.0479], ["Se", 0.1531, 0.4693, 0.9841], ["Se", 0.153, 0.4686, 0.1137], ["W", 0.4866, 0.3029, 0.0472], ["Se", 0.1517, 0.9688, 0.9831], ["Se", 0.1529, 0.9672, 0.1125], ["W", 0.6525, 0.6354, 0.0481], ["Se", 0.3184, 0.3013, 0.9835], ["Se", 0.3222, 0.3019, 0.1127], ["W", 0.8167, 0.9662, 0.0482], ["Se", 0.4836, 0.6331, 0.9847], ["Se", 0.4855, 0.6352, 0.1127], ["W", 0.6536, 0.1354, 0.0469], ["Se", 0.318, 0.8006, 0.9834], ["Se", 0.32, 0.8037, 0.1129], ["W", 0.8187, 0.4684, 0.048], ["Se", 0.4856, 0.135, 0.9828], ["Se", 0.487, 0.1354, 0.1111], ["W", 0.9859, 0.8027, 0.0478], ["Se", 0.6535, 0.4702, 0.983], ["Se", 0.652, 0.4682, 0.1122], ["W", 0.9854, 0.3053, 0.0487], ["Se", 0.6521, 0.9667, 0.9828], ["Se", 0.651, 0.9683, 0.112], ["Y", 0.4577, 0.8339, 0.633], ["O", 0.569, 0.2522, 0.4783], ["O", 0.8752, 0.7866, 0.4755], ["O", 0.046, 0.0911, 0.5289], ["O", 0.1157, 0.9633, 0.2648], ["O", 0.3088, 0.7001, 0.4058], ["O", 0.2859, 0.8898, 0.6174], ["P", 0.56, 0.3168, 0.5307], ["P", 0.1597, 0.8683, 0.6493], ["O", 0.2082, 0.3652, 0.4175], ["Y", 0.4826, 0.7995, 0.4619], ["P", 0.5633, 0.914, 0.7381], ["Y", 0.0865, 0.9086, 0.3451], ["O", 0.6734, 0.9797, 0.501], ["O", 0.3136, 0.1999, 0.2825], ["O", 0.9242, 0.0081, 0.8754], ["O", 0.8015, 0.5257, 0.7053], ["O", 0.8852, 0.9879, 0.4386], ["O", 0.4625, 0.1971, 0.5647], ["Y", 0.1942, 0.7085, 0.5613], ["Y", 0.2291, 0.3012, 0.3328], ["O", 0.9697, 0.725, 0.7777], ["O", 0.5216, 0.2525, 0.3652], ["O", 0.2477, 0.6484, 0.2534], ["Y", 0.7223, 0.9277, 0.8409], ["O", 0.8186, 0.8624, 0.786], ["O", 0.5249, 0.5862, 0.7957], ["O", 0.6909, 0.4654, 0.8187], ["Y", 0.9106, 0.9864, 0.6998], ["Y", 0.2328, 0.1559, 0.5698], ["O", 0.5184, 0.4246, 0.5262], ["O", 0.0083, 0.3158, 0.5663], ["Y", 0.7519, 0.1829, 0.6665], ["O", 0.4934, 0.9809, 0.7093], ["O", 0.0534, 0.7139, 0.6385], ["O", 0.0714, 0.0888, 0.7645], ["O", 0.7114, 0.3864, 0.5465], ["O", 0.4647, 0.922, 0.2797], ["O", 0.7435, 0.6383, 0.6041], ["Y", 0.8974, 0.4996, 0.3125], ["Y", 0.3333, 0.96, 0.7741], ["O", 0.8705, 0.8089, 0.3762], ["O", 0.5383, 0.9128, 0.7962], ["O", 0.3154, 0.9717, 0.3487], ["Y", 0.0794, 0.6824, 0.8388], ["O", 0.459, 0.4325, 0.3595], ["O", 0.1908, 0.1187, 0.3808], ["Y", 0.3604, 0.0871, 0.4246], ["Y", 0.4248, 0.4352, 0.4495], ["O", 0.2629, 0.3453, 0.5921], ["P", 0.7183, 0.7411, 0.631], ["O", 0.5721, 0.7098, 0.6184], ["O", 0.271, 0.3369, 0.7766], ["Y", 0.8437, 0.5138, 0.6138], ["O", 0.1691, 0.5222, 0.5091], ["P", 0.4884, 0.5959, 0.8546], ["O", 0.652, 0.3308, 0.6496], ["O", 0.1752, 0.5023, 0.3309], ["O", 0.0657, 0.7025, 0.3288], ["Y", 0.1068, 0.3577, 0.6485], ["O", 0.6424, 0.4687, 0.4165], ["O", 0.0761, 0.8093, 0.5277], ["O", 0.4642, 0.4635, 0.8786], ["O", 0.192, 0.2237, 0.6887], ["O", 0.3596, 0.6058, 0.8519], ["O", 0.9791, 0.6441, 0.454], ["O", 0.4277, 0.9667, 0.462], ["O", 0.9444, 0.7432, 0.882], ["O", 0.4157, 0.8176, 0.5459], ["O", 0.1902, 0.8805, 0.7066], ["P", 0.6695, 0.3831, 0.7049], ["O", 0.3365, 0.0679, 0.2163], ["O", 0.0138, 0.4314, 0.2561], ["O", 0.1154, 0.9672, 0.6308], ["O", 0.1129, 0.8992, 0.4375], ["O", 0.7475, 0.7507, 0.6893], ["O", 0.1636, 0.4903, 0.7148], ["O", 0.687, 0.4736, 0.3208], ["Y", 0.2842, 0.7679, 0.3293], ["O", 0.3004, 0.2105, 0.4801], ["Y", 0.5448, 0.046, 0.533], ["O", 0.9645, 0.4807, 0.802], ["O", 0.2003, 0.9092, 0.8371], ["Y", 0.4632, 0.115, 0.2906], ["Y", 0.3969, 0.5468, 0.5698], ["Y", 0.017, 0.9183, 0.8248], ["O", 0.3135, 0.1525, 0.7575], ["P", 0.8171, 0.8372, 0.4246], ["P", 0.023, 0.4201, 0.5282], ["Y", 0.4708, 0.3474, 0.8082], ["O", 0.5587, 0.4056, 0.726], ["O", 0.8162, 0.8878, 0.6124], ["Y", 0.7512, 0.6442, 0.7668], ["O", 0.2298, 0.7174, 0.7768], ["P", 0.2272, 0.0931, 0.2396], ["O", 0.6227, 0.0343, 0.6103], ["Y", 0.3249, 0.5908, 0.7658], ["O", 0.4327, 0.5968, 0.4896], ["O", 0.0297, 0.1777, 0.3061], ["O", 0.4955, 0.7683, 0.7166], ["Y", 0.8358, 0.9651, 0.5316], ["O", 0.219, 0.4099, 0.2513], ["Y", 0.1276, 0.5051, 0.4164], ["Y", 0.7632, 0.3261, 0.8185], ["O", 0.7852, 0.1273, 0.2271], ["P", 0.5813, 0.4092, 0.3626], ["Y", 0.0352, 0.5797, 0.7238], ["P", 0.2132, 0.2041, 0.745], ["P", 0.1671, 0.5032, 0.2706], ["O", 0.2778, 0.6163, 0.614], ["P", 0.019, 0.7853, 0.4738], ["O", 0.9426, 0.3566, 0.4782], ["O", 0.6947, 0.2821, 0.737], ["Y", 0.1036, 0.1561, 0.4479], ["O", 0.7153, 0.9976, 0.7252], ["O", 0.7034, 0.2381, 0.2889], ["O", 0.9257, 0.1576, 0.6652], ["O", 0.5101, 0.1692, 0.8268], ["O", 0.7831, 0.151, 0.851], ["Y", 0.0177, 0.2186, 0.2325], ["Y", 0.8002, 0.432, 0.454], ["O", 0.159, 0.1495, 0.2049], ["O", 0.6085, 0.7252, 0.8768], ["O", 0.9795, 0.519, 0.5511], ["O", 0.6667, 0.7682, 0.4319], ["O", 0.9278, 0.407, 0.6583], ["O", 0.9043, 0.4294, 0.3855], ["H", 0.7187, 0.0327, 0.2291], ["H", 0.4541, 0.879, 0.2467], ["H", 0.75, 0.1757, 0.2526], ["H", 0.7295, 0.213, 0.3207], ["H", 0.8746, 0.1845, 0.863], ["H", 0.4894, 0.1297, 0.8609], ["H", 0.9599, 0.0589, 0.9068], ["H", 0.8499, 0.6836, 0.8892]]}, "definitions": "The barrier for holes is the channel's valence edge less the insulator's, and that for electrons is the insulator's conduction edge less the channel's. By our own rule, the glass's valence edge passes over one filled level for every 20 anions, which in oxides usually puts it 0.2 to 0.7 eV under the highest, and with nitrogen can put it further. Its conduction edge passes over up to as many empty levels that are spread over fewer than ten atoms.", "run_times": ["r²SCAN and HSE06 on the channel in our DFT code, 2 runs (3 to 12 atoms): 24 to 45 s each on 16 vCPUs (AMD EPYC, Intel Xeon).", "melt, quench and vibrations of the glass with PET-MAD, 6 runs (101 atoms): 1,452 to 2,289 s each on 4 vCPUs (AMD EPYC).", "r²SCAN relaxation of the glass in our DFT code, 6 runs (101 atoms): 129 to 437 s each on 16 vCPUs (AMD EPYC).", "levels of the glass in our DFT code, once with HSE06 and twice with dielectric-dependent PBE0, 6 runs (101 atoms): 184 to 382 s each on 16 vCPUs (AMD EPYC).", "melt and quench of the film with PET-MAD, 16 runs (135 atoms): 2,142 to 3,860 s each on 4 vCPUs (AMD EPYC).", "relaxation of the sheet on the film with PET-MAD and D3, 16 runs (171 atoms): 523 to 756 s each on 4 vCPUs (AMD EPYC).", "r²SCAN+rVV10 relaxation of the stack in our DFT code, 16 runs (171 atoms): 76 to 296 s each on 16 vCPUs (AMD EPYC, Intel Xeon)."]}